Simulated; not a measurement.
{"formula": "USb2", "space_group": "P4/nmm", "property": "electric field gradients and quadrupole couplings", "method": {"name": "r²SCAN+rVV10", "program": "dft", "known_error": "In our tests on 74 crystals, none a known magnet or with a U, 83 quadrupole couplings lay typically 10% from the measured ones, but small ones can be far off, and in four salts with nearly degenerate d orbitals Fe's Mössbauer splittings were mostly 1.6 to 3 times too large."}, "notes": ["The gradients are for atoms at rest. Vzz is the tensor's principal value of largest size. A coupling is the size of eQVzz/h, for the isotope's tabulated quadrupole moment Q (Stone, IAEA, INDC(NDS)-0833, 2021). A site's number counts its element's sites in the structure's order.", "Spin–orbit coupling is left out, which can move the gradients at and beside U and Sb. In our tests it moved some heavy elements' by next to nothing, and Bi's in Bi₂Se₃ by over half.", "The gradients are those of the magnetic state, whose order, uneven filling of the orbitals or slight distortion can give a site a gradient or an asymmetry that the structure's symmetry forbids. Where it makes a site's atoms differ, the largest is given. An NQR line leaves out the hyperfine field of that order, which would split it.", "The remaining notes are on the crystal's structure and ground state.", "A partly filled 5f shell has several states in r²SCAN, and a calculation can end in one that is up to 0.1 eV per atom above the lowest, with another gap and another ranking of the magnetic orders. In our tests, r²SCAN's volumes for metals with moments on uranium ran from 4% too small to 7% too large.", "DFT can miss strong correlation in the 5f bands of uranium, so the real states at the Fermi level may be quite different.", "r²SCAN+rVV10 can give a metal moments that are too large, or that the real one lacks, and can choose the wrong order."], "caution": "The crystal's structure or ground state is in some doubt; see the notes after the results.", "values": {"sites": {"U": {"Vzz_1e21_V_per_m2": null}, "Sb1": {"Vzz_1e21_V_per_m2": -31.1, "asymmetry": 0.02, "Vzz_axis": "along c", "isotope": "121Sb", "quadrupole_coupling_size_MHz": 409, "highest_NQR_line_MHz": 123}, "Sb2": {"Vzz_1e21_V_per_m2": 11.9, "asymmetry": 0.78, "Vzz_axis": "along c (towards a neighbouring U)", "isotope": "121Sb", "quadrupole_coupling_size_MHz": 157, "highest_NQR_line_MHz": 43.0}}}, "structure": {"origin_choice": 2, "cell": {"a": 4.316, "c": 8.841}, "sites": [["U", "2c", 0.25, 0.25, 0.2799], ["Sb", "2a", 0.75, 0.25, 0], ["Sb", "2c", 0.25, 0.25, 0.6392]], "relaxed_in": "r²SCAN+rVV10", "starting_structure": "a measured one from the Crystallography Open Database"}, "ground_state": {"method": "r²SCAN+rVV10", "program": "dft", "energy_above_hull_meV_per_atom": 0, "magnetic_order": "antiferromagnetic"}, "notes_on_the_results": {"notes": ["In 10²¹ V/m², Vzz comes out as +7.68 (asymmetry 0.32) at U. That isn't given as a value, since the f shell may be partly filled, and this calculation can't be relied on for which of its orbitals are filled.", "By Löwdin's projections, Sb1's p orbital along the axis of Vzz holds 1.25 electrons, and the two across it 0.99 each on average; Sb2's p orbital along the axis of Vzz holds 1.10 electrons, and the two across it 1.18 each on average. These counts move charge from anions to cations, so they compare only between sites with like neighbours, and to about 0.03 electron. In our tests such counts followed large changes of a gradient, but not always those of about 10%.", "The remaining notes are on the crystal's structure and ground state.", "The ground state's moments on uranium are the spins alone, without the orbital moments that spin–orbit coupling brings. The real moments on uranium, and their order, may be quite different, and in many such metals they vanish.", "In its magnetic order, a distortion strains the crystal by up to 1.5% and shifts atoms by up to 0.02 Å, which is averaged out in the structure that is given."]}, "run_times": {"this_property": ["r²SCAN+rVV10 single point with electric field gradients, 2 runs (12 atoms, spin-polarised): 2.5 min (256 k-points) and 4.2 min (550 k-points) on 16 vCPUs.", "r²SCAN+rVV10 single point (12 atoms, 256 k-points, spin-polarised): 94 s on 16 vCPUs (AMD EPYC).", "Together these used 2.2 vCPU-hours."]}}